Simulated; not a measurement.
{"formula": "AgAu4In", "space_group": "Cmmm", "property": "band gap", "method": {"name": "HSE06, without phonons or spin–orbit coupling", "program": "dft", "known_error": "In our tests HSE06 closed several narrow gaps, of up to 0.3 eV, and an optical one of 0.75 eV. A zero can also be false where the real crystal has a lower symmetry."}, "values": {"band_gap_eV": 0.0, "band_gap_with_spin_orbit_eV": null}, "structure": {"cell": {"a": 4.972, "b": 8.906, "c": 4.941}, "sites": [["Ag", "2a", 0, 0, 0], ["Au", "4i", 0, 0.334, 0], ["Au", "4j", 0, 0.1654, 0.5], ["In", "2c", 0.5, 0, 0.5]], "relaxed_in": "r²SCAN", "starting_structure": "a calculated one from the Alexandria database"}, "ground_state": {"method": "r²SCAN", "program": "dft", "energy_above_hull_meV_per_atom": 29, "band_gap_eV": 0.0, "band_gap_with_spin_orbit_eV": 0.0, "magnetic_order": "none"}, "notes_on_the_results": {"notes": ["HSE06 with spin–orbit coupling wasn't run, since so plain a metal would have no gap with it either.", "The remaining notes are on the crystal's structure and ground state.", "Another structure of this formula, one from Alexandria in space group C2/m, lies 14 meV per atom below the crystal."]}, "run_times": {"this_property": ["HSE06 single point with band energies (6 atoms, 162 k-points, bands at 6 k-points): 23 s on 16 vCPUs (AMD EPYC)."]}}